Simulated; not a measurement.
{"formula": "CsNi(SCN)3", "space_group": "P2_1/c", "property": "magnetic ground state among collinear orders", "method": {"name": "r²SCAN", "program": "dft", "known_error": "On insulators without a U in our tests, it told rightly whether a magnet has a net moment or is an antiferromagnet in 124 of 135, missed measured ordered moments by 0.4 μB on average, and gave an order to 9 of 22 that really have none. Its competing phases and elements may have used any of our builds. Put on one zero, their energies agreed within 0.13 meV per atom in nine of ten, but about one magnetic run in fifty ended in another state."}, "notes": ["The moments are spins alone, and a site's is that within a sphere whose radius is about 0.4 of its atom's shortest bond.", "A label such as Ni1 counts that element's sites, in the structure's order."], "caution": "Some of these results are doubtful; see the notes after them.", "values": {"magnetic_order": "antiferromagnetic", "kind_of_order_is_decided_in_this_method": false, "net_moment_μB_per_formula_unit": 0.0, "site_moments_μB": {"Ni1": [1.57, -1.57], "Ni2": [1.48, -1.48], "N1": [0.03, -0.03], "N3": [0.04, -0.04]}, "list_of_orders": [{"order": "the ground state's order (spins opposed in none of the Ni1–Ni1 pairs at 5.55 Å, all of the Ni1–Ni2 pairs at 6.31 Å and none at 7.27 Å)", "energy_meV_per_magnetic_atom": -0.5}, {"order": "spins opposed in none of the Ni1–Ni1 pairs at 5.55 Å, half of the Ni1–Ni2 pairs at 6.31 Å and none at 7.27 Å", "energy_meV_per_magnetic_atom": -0.2}, {"order": "spins opposed in none of the Ni1–Ni1 pairs at 5.55 Å, all of the Ni1–Ni2 pairs at 6.31 Å and half at 7.27 Å", "energy_meV_per_magnetic_atom": -0.2}, {"order": "parallel spins", "energy_meV_per_magnetic_atom": 0}, {"order": "spins opposed in all of the Ni1–Ni1 pairs at 5.55 Å, all of the Ni1–Ni2 pairs at 6.31 Å and half at 7.27 Å", "energy_meV_per_magnetic_atom": 3.4}]}, "structure": {"cell": {"a": 5.548, "b": 13.429, "c": 13.211, "beta": 108.23}, "sites": [["Cs", "4e", 0.0643, 0.2237, 0.2158], ["Ni", "2a", 0, 0, 0], ["Ni", "2d", 0.5, 0, 0.5], ["C", "4e", 0.0324, 0.594, 0.0707], ["C", "4e", 0.3171, 0.5479, 0.7363], ["C", "4e", 0.4795, 0.6164, 0.4928], ["N", "4e", 0.164, 0.0602, 0.4315], ["N", "4e", 0.1944, 0.5086, 0.6582], ["N", "4e", 0.2725, 0.5859, 0.4736], ["S", "4e", 0.2317, 0.1587, 0.981], ["S", "4e", 0.3029, 0.6429, 0.0731], ["S", "4e", 0.4864, 0.6066, 0.8435]], "relaxed_in": "r²SCAN", "starting_structure": "a measured one from the Crystallography Open Database"}, "ground_state": {"method": "r²SCAN", "program": "dft", "energy_above_hull_meV_per_atom": 197}, "notes_on_the_results": {"notes": ["By their coarse meshes of k-points, the list's energies can be several meV off.", "The magnetic order is undecided, since the lowest states are too close to rank with confidence. One of them has a net moment of 2.0 μB per formula unit, and the values are for another. Spins are parallel out to 5.55 Å, and opposed in all of the Ni1–Ni2 pairs at 6.31 Å and in none at 7.27 Å. The spins form alternating (001) layers, 6.3 Å apart.", "This is the lowest state found from 15 collinear starts. The list's distances and energies, per Ni, are from rougher runs with fewer k-points, on the structure relaxed from parallel spins. With the full k-points, and relaxed only where that promised a gain, this state lies 0.5 meV per Ni below parallel spins. Relaxing this order promised next to no gain, so its structure is the one to which the parallel start relaxed. The gap depends on the order: in r²SCAN and on the same k-points, another state, with a net moment of 2.0 μB per formula unit, has a gap that is 0.10 eV narrower. The list leaves out further states, from −0.1 up.", "Without a U, the gap in r²SCAN of a compound with moments on an open d shell can be several times too narrow."]}}